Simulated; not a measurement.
{"formula": "Fe2GaSi", "space_group": "P4/mmm", "property": "magnetic moments under pressure", "method": {"name": "r²SCAN, from cells of slightly less and more volume with the shape and atoms relaxed, at 0 K", "program": "dft", "known_error": "In our tests of r²SCAN on three strongly magnetic metals, the net moment's fall with pressure was within 12% of the measured one in two of them, but three times too small in YFe₂, and in 29 crystals whose d ln m/d ln V was 1 or more, another meta-GGA found no magnetic order in half, and typically differed by a factor of two in the rest."}, "notes": ["The remaining notes are on the crystal's structure and ground state.", "r²SCAN puts the magnetic metals Cr, Fe and Co too low in energy beside many of their compounds, so one that has been made can seem unstable, most of all where that element is among its competing phases."], "caution": "The crystal's structure or ground state is in some doubt; see the notes after the results.", "structure": {"cell": {"a": 2.771, "c": 5.665}, "sites": [["Fe", "2g", 0, 0, 0.2667], ["Ga", "1c", 0.5, 0.5, 0], ["Si", "1d", 0.5, 0.5, 0.5]], "relaxed_in": "r²SCAN", "starting_structure": "a calculated one from the Alexandria database"}, "values": {"log_moment_slope_with_log_volume": 2.57, "hydrostatic_bulk_modulus_GPa": 234}, "ground_state": {"method": "r²SCAN", "program": "dft", "energy_above_hull_meV_per_atom": 141, "magnetic_order": "ferromagnetic", "kind_of_order_is_decided_in_this_method": false}, "notes_on_the_results": {"notes": ["With 2% less and more volume (steps of 0.02 in ln V), and the shape and atoms relaxed, in the same magnetic order, the pressure changes by +4.89 and −4.46 GPa, which is a bulk modulus of 234 GPa. Each 1% of volume changes a by 0.31% and c by 0.37%.", "The integral of the spin density's size, which is 0.09 μB per atom, changes by −5.14% when squeezed and by +5.13% when stretched, so d ln m/d ln V is 2.57. The net moment changes by −0.012 and +0.012 μB per formula unit.", "The remaining notes are on the crystal's structure and ground state.", "The magnetic order is undecided, since the lowest states are too close to rank with confidence. DFT often gives a metal weak moments that the real one lacks, so this one's may not be real."]}, "run_times": {"this_property": ["r²SCAN relaxation in a fixed cell, 5 runs (4 atoms, 4,624 k-points, spin-polarised): from 10 s (1 step) to 17 s (3 steps) on 16 vCPUs, summing to 60 s."]}}